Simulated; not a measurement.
{"material": "amorphous Ge₃₅Sb₃₂Te₃₃", "nominal_atomic_percent": {"Ge": 35.0, "Sb": 32.0, "Te": 33.0}, "how_its_cells_were_made": "A learned potential (a NEP) cooled 6 melts of about 100 atoms (starting temperature 1200 K) at 0.7 K/ps, under 0.3 GPa, and another, PET-MAD, annealed them. VASP, in r²SCAN+rVV10 without spin, then relaxed each glass's atoms and volume at 0 K. The melts were cooled under a load, which was chosen to bring six trial glasses near their measured densities. So fast a quench leaves more disorder than a real glass has, and the composition may really crystallise or unmix.", "cell": "Number 4 of 6. One cell's values scatter about the glass's.", "atoms_in_the_cell": {"Ge": 35, "Sb": 32, "Te": 33}, "structure": {"method": "A learned potential's quench, last relaxed in r²SCAN+rVV10 by our DFT code.", "cubic_cell_side_angstrom": 14.496, "positions_angstrom": {"Ge": [[13.98, 3.68, 14.3], [8.42, 13.15, 4.72], [10.98, 10.72, 12.28], [8.28, 8.68, 14.44], [3.82, 13.31, 10.93], [14.06, 5.36, 3.54], [13.69, 1.3, 13.64], [9.75, 10.62, 14.45], [2.85, 9.94, 4.09], [4.37, 2.57, 2.12], [1.86, 12.03, 10.24], [6.97, 6.61, 8.6], [14.29, 7.25, 13.47], [2.35, 7.69, 1.68], [1.75, 5.35, 2.37], [10.94, 8.43, 8.51], [12.04, 12.8, 2.8], [14.15, 12.79, 11.1], [8.69, 7.5, 12.32], [0.35, 8.66, 7.95], [13.79, 7.78, 3.76], [12.27, 3.71, 3.14], [11.8, 4.4, 0.78], [4.12, 13.2, 13.45], [3.27, 4.04, 3.77], [8.27, 12.44, 0.59], [1.95, 4.19, 0.17], [9.77, 14.39, 0.99], [6.41, 12.18, 13.48], [8.83, 1.92, 14.44], [5.86, 4.28, 9.07], [2.23, 5.93, 9.65], [4.47, 8.96, 2.21], [7.29, 12.9, 11.22], [10.16, 3.79, 13.46]], "Sb": [[8.59, 10.01, 8.33], [2.4, 0.68, 1.81], [1.14, 11.58, 2.69], [2.7, 13.91, 5.2], [6.1, 0.83, 3.22], [1.03, 0.14, 7.48], [13.02, 0.48, 5.94], [13.49, 11.28, 13.21], [1.01, 11.71, 7.71], [4.58, 5.73, 5.39], [13.83, 1.49, 3.16], [9.15, 5.99, 5.52], [3.46, 2.79, 12.13], [4.92, 1.11, 5.88], [12.26, 13.7, 0.21], [8.92, 7.07, 2.01], [12.35, 3.08, 7.1], [9.68, 12.15, 10.33], [1.51, 2.37, 4.89], [10.31, 0.2, 3.59], [10.41, 3.4, 5.03], [4.41, 1.17, 9.84], [0.06, 9.13, 1.55], [11.43, 10.34, 1.98], [6.68, 13.49, 6.78], [7.16, 1.13, 10.77], [13.91, 4.83, 11.89], [5.79, 4.27, 0.59], [2.75, 9.7, 11.35], [9.49, 9.35, 3.83], [10.91, 13.82, 8.13], [13.11, 0.81, 10.96]], "Te": [[9.62, 5.97, 8.34], [6.88, 4.15, 5.83], [14.48, 9.0, 11.4], [10.18, 11.67, 6.23], [1.38, 8.05, 5.41], [6.39, 1.27, 13.68], [11.1, 8.15, 11.34], [8.0, 5.0, 12.5], [10.48, 0.08, 11.79], [7.33, 11.49, 2.91], [2.98, 8.39, 8.63], [12.89, 11.62, 9.0], [13.61, 11.83, 4.68], [5.84, 9.58, 14.03], [3.85, 11.42, 6.09], [6.69, 8.43, 6.73], [11.58, 7.0, 0.82], [5.52, 11.81, 9.61], [8.38, 1.02, 7.77], [5.77, 6.57, 2.58], [11.38, 3.87, 11.09], [6.99, 8.47, 10.56], [1.15, 3.05, 10.44], [11.69, 8.03, 5.29], [8.16, 3.47, 1.99], [2.44, 6.79, 13.62], [4.45, 13.23, 2.17], [1.7, 0.38, 13.55], [3.46, 4.36, 7.75], [14.0, 6.2, 8.87], [4.72, 5.3, 11.34], [0.11, 4.58, 6.09], [2.62, 11.06, 14.07]]}}, "density": {"method": "The volume that VASP's r²SCAN+rVV10 gave after the learned potential's quench.", "known_error": "It was about 4% under the measured density in 32 chalcogenide glasses and films.", "g_per_cm3": 5.81}, "thermal_conductivity": {"method": "Calculated by the harmonic theory of Allen and Feldman, in r²SCAN+rVV10 without spin, by our plane-wave PAW DFT code. That relaxed the cell's atoms again at its volume, to 0.003 eV/Å, and found its force constants by perturbation theory, at 300 eV and Γ. They were interpolated to 4×4×4 wavevectors. The long-ranged forces of the Born charges are left out in this cell, where the filled and empty levels at that k-point, which may be a defect's, lie within 0.5 eV, and the levels there are smeared by 0.05 eV. A mode's diffusivity sums its couplings to the others by the heat flux, and we gave that sum's delta function a Gaussian's standard deviation of 0.33 meV, which is four spacings of the lower half of the modes. The modes have Bose–Einstein statistics, and the structure is frozen at every temperature. Anharmonicity, the long free paths of sound waves, any electrons' heat and a film's interfaces are left out.", "known_error": "It usually reads low, and it failed its check on changes. For about 35 chalcogenide glasses and films at room temperature, it gave a median of about 0.75 of the measured value, and 0.6 to 1.15 for eight in ten. Most bulk selenides read about 0.7, as did Ge₂Sb₂Te₅, the best-measured film, while one laboratory's films and two Te-rich glasses mostly read high. It followed the changes among bulk Ge–Ga–Se glasses, but among like tellurides it did worse than assuming none. Other temperatures are unchecked, and many such glasses soften or crystallise below 600 K.", "at_300_k_w_per_m_k": 0.167, "along_x_y_and_z_at_300_k_w_per_m_k": [0.177, 0.16, 0.165], "by_temperature_w_per_m_k": {"100 K": 0.155, "150 K": 0.162, "200 K": 0.165, "250 K": 0.166, "300 K": 0.167, "400 K": 0.168, "500 K": 0.168, "600 K": 0.168}}, "run_times": ["r²SCAN+rVV10 relaxation, perturbation theory and Allen–Feldman sums in our DFT code (100 atoms): 1,128 s on 16 vCPUs (AMD EPYC)."]}